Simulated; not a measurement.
{"step": "Rh(cyclo[CCHCHCHCH])(C2H4)2* → Rh(C2H4)2* + cyclo[CCHCHCHCH]*", "face": "Rh(211)", "about": "Part of a network of reactions for the thermal atomic layer deposition of Rh on itself. The slab was cut from the crystal at rev-vdW-DF2's lattice (a = 3.811 Å), and is 8.4 Å thick, with its lowest 50% of atoms held. It has (111) terraces three atoms wide, between (100) steps. In rev-vdW-DF2's tests of this slab with Cl, CO and an adatom, a finer k-mesh than the energies' moved an energy of adsorption by up to 0.02 eV (1.3%), a wider cell (where the site was the same) by 0.006 eV (0.4%), and more held layers by 0.03 eV (1.7%), where the percentages are of those energies' mean size. The clean slab has no moment in rev-vdW-DF2, but r²SCAN+rVV10 has a magnetic state that is 2 meV an atom lower, which isn't used.", "method": "Plane-wave PAW DFT in our DFT code. rev-vdW-DF2 made the structures and vibrations, from starts that learned potentials proposed, and r²SCAN+rVV10, optB88-vdW and RPBE are single points on those structures. optB88-vdW is close kin to rev-vdW-DF2, so their agreement shows little, and RPBE has no dispersion, so it binds large fragments too weakly. A star marks what is adsorbed. Each fragment is alone in its cell on a clean face, where a film that grows is crowded and rough. Energies are electronic, with no zero-point energy unless they say so. The slab is Rh120, with its lowest 60 atoms held, in a cell of 1.78 nm² by 25 Å, with a dipole correction. Its k-mesh is 2×2 shifted for structures and 2×2 shifted for energies, which are extrapolated from a Gaussian smearing of 0.2 eV. Each energy had a search for lower electronic states. rev-vdW-DF2's also tested for a magnet, and the other methods have spin only where it found one. Wavenumbers are with the slab held still, so by the reduced mass the stretch of a bond to one of its atoms is too low, by up to about half where that atom is much the lighter. Reactants and products are each at their lowest found, and apart, from runs that aren't among those timed here. Atoms count as bonded within 1.22 times the sum of their covalent radii plus 0.1 Å, and hollows of different stacking aren't told apart.", "search": "The learned potential PET-MAD began 32 scans, and refined the lowest, which it also tried at 24 other places. Another learned potential climbed from 32 copies of the lowest tops. DFT tried 2 of the lowest paths, and a lower one may exist. Moves between sites and conformers are taken to be faster than the step. One calculator jumped between all these structures, which is the likely cause of any warning on its trajectory's energy.", "known_errors": ["Against 15 barriers of small molecules on Ru, Rh, Ir and NiAl, derived from measurements (three are those of functionals that match molecular beams, one of them RPBE), the mean absolute error was 0.41 eV (46% of the mean size) in rev-vdW-DF2, 0.50 (55%) in r²SCAN+rVV10, 0.35 (39%) in optB88-vdW and 0.16 (18%) in RPBE. On average rev-vdW-DF2 put the 7 from the gas 0.56 eV (77%) too low, the 5 splittings on the surface 0.29 eV (31%) too low and the 3 recombinations 0.28 eV (22%) too high. In rev-vdW-DF2, 29 differences between them of over 0.2 eV (0.87 on average) were 58% off, and 86% had the right sign. So rev-vdW-DF2 missed our pass mark (0.2 eV and 25%, with differences under 50% off and 85% right in sign). RPBE met it. Trends between faces are barely tested. No measured case had a halogen, a precursor or a large ligand, or was on Mo or a silicide.", "In all 26 whole reactions that were checked against tabulated enthalpies (of metal halides, carbonyls and RuO₄), all four methods put the way from the gaseous precursor to the film too far uphill, by a mean 1.6 to 1.9 eV a molecule (47% to 57% of the mean size). Their spread doesn't show this error, and how it's shared among the steps is unknown.", "A random 162 steps were searched again on PET-MAD alone, about three times as hard and from another seed. In rev-vdW-DF2 its top was over 0.1 eV lower (about 14% of a typical barrier) in 24, and that much higher in 11. Only 10 of the lower ones were converged saddles that lead to the products, and those were at most 0.5 eV lower.", "As a test of the program alone, VASP made r²SCAN+rVV10 single points on the same structures for 1099 steps of smaller fragments without spin. Its barriers differed from our DFT code's by a mean 0.004 eV (0.6% of their mean size), and by at most 0.03."], "outcome": "On the lowest proposed path DFT found no saddle, and its products relaxed straight back to the reactants. The path may rise further, so the barrier is a lower bound for it. The top is no stationary point: DFT relaxed it with its reacting coordinates held where PET-MAD's path was highest, and with springs on any other bond within the adsorbate that was about to part.", "top_above_the_reactants_eV": {"rev-vdW-DF2": 0.81, "r²SCAN+rVV10": 0.87, "optB88-vdW": 0.72, "RPBE": 0.58, "range": "0.29 eV, 39% of their mean size (0.15 eV without RPBE)"}, "reaction_energy_eV": {"rev-vdW-DF2": -0.1, "r²SCAN+rVV10": -0.22, "optB88-vdW": -0.1, "RPBE": -0.04, "range": "0.18 eV, 157% of their mean size (0.12 eV without RPBE)", "signs": "agree"}, "rates": {"about": "By transition-state theory, at kT/h over the highest in free energy of the top and the two sides, with no tunnelling, diffusion or count of equivalent paths. Where two fragments meet, a constant is per site, and is to be multiplied by both coverages. The adsorbate's atoms vibrate harmonically on a rigid slab, with imaginary modes and those under 50 cm⁻¹ raised to that, which understates the entropy of what is loosely bound.", "°C": [200, 300, 400], "forward": {"rev-vdW-DF2_zero_point_change_to_the_top_eV": -0.03, "rev-vdW-DF2_prefactor_over_the_top_at_300_°C_per_s": "5.2e+13", "log10_rate_constant_per_s": {"rev-vdW-DF2": [5.3, 6.8, 7.9], "r²SCAN+rVV10": [4.7, 6.3, 7.5], "optB88-vdW": [6.3, 7.7, 8.6], "RPBE": [7.7, 8.8, 9.6], "range": [3.0, 2.5, 2.1], "range_without_RPBE": [1.6, 1.4, 1.1]}}, "backward": {"rev-vdW-DF2_zero_point_change_to_the_top_eV": -0.01, "rev-vdW-DF2_prefactor_over_the_top_at_300_°C_per_s": "5.4e+12", "log10_rate_constant_per_s": {"rev-vdW-DF2": [3.1, 4.8, 6.0], "r²SCAN+rVV10": [1.3, 3.3, 4.7], "optB88-vdW": [4.2, 5.7, 6.7], "RPBE": [6.2, 7.3, 8.1], "range": [4.9, 4.0, 3.4], "range_without_RPBE": [2.9, 2.4, 2.0]}}}, "in_rev-vdW-DF2": {"apart": {"Rh(cyclo[CCHCHCHCH])(C2H4)2*": "Rh to 5 Rh; C to 1 Rh (×6); H to 1 Rh (×2); C to 2 Rh", "Rh(C2H4)2*": "Rh to 5 Rh; C to 2 Rh; H to 1 Rh", "cyclo[CCHCHCHCH]*": "C to 3 Rh; C to 1 Rh (×4)"}, "along_the_path": {"before": {"eV_against_the_top_on_the_structures_mesh": -0.82, "parting_Rh1–C14_Å": 2.11, "bonded": "Rh to 5 Rh; C to 1 Rh (×6); H to 1 Rh (×2); C to 2 Rh"}, "top": {"eV_against_the_top_on_the_structures_mesh": 0.0, "parting_Rh1–C14_Å": 2.9, "bonded": "Rh to 5 Rh; C to 1 Rh (×3); C to 2 Rh (×2); H to 1 Rh"}}, "at_the_top": {"bonds_to_the_slab_Å": {"Rh1–Rh(s)": [2.63, 2.64, 2.67, 2.71, 2.73], "C2–Rh(s)": [2.51], "C8–Rh(s)": [2.1, 2.46], "H9–Rh(s)": [1.92], "C14–Rh(s)": [2.01, 2.49], "C15–Rh(s)": [2.14], "C21–Rh(s)": [2.13]}, "own_bonds_Å": {"Rh1–C2": 2.18, "Rh1–C5": 2.14, "C2–C5": 1.41, "C8–H9": 1.16, "Rh1–C11": 2.13, "C8–C11": 1.48, "C14–C15": 1.47, "C15–C17": 1.44, "C17–C19": 1.4, "C14–C21": 1.48, "C19–C21": 1.44}, "bader_charge_e": -0.34, "bader_charges_e": {"Rh1": 0.26, "C2": -0.14, "C5": -0.09, "C8": -0.17, "C11": -0.08, "C14": -0.19, "C15": -0.12, "C17": -0.06, "C19": -0.05, "C21": -0.12}, "work_function_eV": {"clean": 5.14, "with_it": 4.48}, "d_band_centre_of_the_bonded_atoms_when_clean_eV": -1.7, "largest_move_of_a_slab_atom_Å": 0.18, "wavenumbers_cm-1": "99i 52 73 88 97 110 113 144 149 167 175 180 210 308 342 373 399 427 459 559 575 584 651 717 721 723 749 784 790 793 859 868 895 900 941 950 968 994 1032 1036 1063 1090 1133 1160 1167 1182 1229 1243 1317 1351 1365 1385 1387 1447 2343 2682 2935 2969 3005 3012 3066 3070 3071 3093 3108 3125", "structure_Å": "Rh1 0.00 0.00 0.93; C2 -0.84 -1.41 2.37; H3 -1.53 -0.90 3.04; H4 -1.22 -2.40 2.01; C5 0.56 -1.28 2.54; H6 0.97 -0.68 3.36; H7 1.21 -2.07 2.15; C8 -2.01 2.03 1.80; H9 -2.11 3.18 1.77; H10 -2.80 1.66 2.49; C11 -0.63 1.62 2.15; H12 0.13 2.38 1.90; H13 -0.52 1.24 3.17; C14 2.81 0.57 1.36; C15 3.19 1.86 1.94; H16 2.51 2.70 2.10; C17 4.39 1.66 2.72; H18 4.91 2.43 3.29; C19 4.71 0.29 2.72; H20 5.52 -0.16 3.30; C21 3.74 -0.43 1.94; H22 3.47 -1.47 2.14; Rh(s) -0.12 1.32 -1.35; Rh(s) 0.44 -1.36 -1.39; Rh(s) 2.24 0.41 -0.55; Rh(s) -2.37 0.90 0.07; Rh(s) -1.76 -1.77 0.06; Rh(s) -2.84 3.51 0.03; Rh(s) 4.17 2.21 0.07; Rh(s) 4.73 -0.49 0.06"}}, "notes": ["Whatever has over nine atoms other than H is in a wider cell than the rest. Each energy is taken against its own cell's clean slab."], "doubts": ["Some of these results are doubtful; see the notes after them."], "notes_on_the_results": {"doubts": ["Rh(cyclo[CCHCHCHCH])(C2H4)2* has a ring that lies on the slab, and holds its Rh by only one carbon, so it's well on the way to splitting.", "Rh(C2H4)2* has a pose 0.15 eV lower in rev-vdW-DF2 that counts as broken, though its Rh–C distance is only 2.75 Å, so its energy depends on where a bond is taken to end."]}, "run_times": ["a search for a fragment's poses with the learned potential PET-MAD (142 atoms): 1,788 s on 16 vCPUs (AMD EPYC).", "a search for a step's saddles with the learned potential PET-MAD (142 atoms): 994 s on 16 vCPUs (Intel Xeon).", "rev-vdW-DF2 search for a saddle and its ends in our DFT code, with the learned potential PET-MAD choosing the steps, 2 runs (142 atoms): 2,064 to 8,902 s each on 16 vCPUs (AMD EPYC, Intel Xeon).", "rev-vdW-DF2 relaxation of a slab in our DFT code (120 atoms): 124 s on 16 vCPUs (AMD EPYC).", "rev-vdW-DF2 single point on a slab in our DFT code, with a search for lower electronic states, 3 runs (120 to 142 atoms): 351 to 883 s each on 16 vCPUs (Intel Xeon).", "r²SCAN+rVV10 single point on a slab in our DFT code, with a search for lower electronic states, 2 runs (120 to 142 atoms): 294 to 295 s each on 16 vCPUs (AMD EPYC).", "optB88-vdW single point on a slab in our DFT code, with a search for lower electronic states, 2 runs (120 to 142 atoms): 85 to 121 s each on 16 vCPUs (AMD EPYC).", "RPBE single point on a slab in our DFT code, with a search for lower electronic states, 2 runs (120 to 142 atoms): 152 to 174 s each on 16 vCPUs (Intel Xeon).", "searches for saddles and their ends with a learned potential, and not DFT (142 atoms): 57 s on one shared H100.", "rev-vdW-DF2 force constants of an adsorbate by finite differences in our DFT code, 4 runs (142 atoms): 1,866 to 2,859 s each on 16 vCPUs (AMD EPYC, Intel Xeon)."]}